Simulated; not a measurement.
{"formula": "K2BeSi4O10", "space_group": "P2_1/c", "property": "orbital make-up of the electronic states", "method": {"name": "r²SCAN, with Löwdin's projections of the states", "program": "our DFT code", "known_error": "In our tests on 61 crystals, our DFT code and VASP agreed within 0.05 eV on a centre and 1 point on a share nine times in ten, but another choice of orbitals often changes a share by 10 to 60% of itself, and typically moves a centre by 0.1 eV, or by 0.3 for an early metal's d and 0.7 for a metal's p."}, "notes": ["Our DFT code projects the states on free atoms' orbitals, made orthogonal by Löwdin's method, and our own script averages over energy, so counts and shares are approximate.", "A shell's centre is the mean energy of the middle 80% of its filled states, over all its element's atoms, and its marks are the means around their 10% and 90% points. Its count includes its share of the bonds, so a formally empty shell has one too.", "What a shell has below the lowest energy that is counted, as in the 2s bands of N, O and F, is left out, so its count can be short.", "Energies are from the valence-band top, and states are counted down to −12 eV, or −17 for K 3p. A shell may have gaps between its marks, so its centre is a mean and needn't be a level. Weight in a distant band can pull a mark far out, and the centre too.", "The shares of the highest filled and the lowest empty state are means over any states that are degenerate with them. Those within 0.3 eV can differ, since a flatter band nearby can outweigh that state.", "The remaining notes are on the crystal's structure and ground state.", "The gap in r²SCAN is typically 20 to 30% too narrow, by our tests."], "caution": "Some of these results are doubtful; see the notes after them.", "structure": {"cell": {"a": 6.963, "b": 9.742, "c": 15.048, "beta": 113.83}, "sites": [["K", "4e", 0.1068, 0.076, 0.3656], ["K", "4e", 0.135, 0.124, 0.0904], ["Be", "4e", 0.1518, 0.6334, 0.6944], ["Si", "4e", 0.2971, 0.0743, 0.8349], ["Si", "4e", 0.3325, 0.7353, 0.0655], ["Si", "4e", 0.3527, 0.7166, 0.3696], ["Si", "4e", 0.439, 0.0477, 0.6705], ["O", "4e", 0.0747, 0.0634, 0.8382], ["O", "4e", 0.1773, 0.6755, 0.5946], ["O", "4e", 0.1816, 0.7346, 0.2625], ["O", "4e", 0.2526, 0.7401, 0.9471], ["O", "4e", 0.2761, 0.0789, 0.7217], ["O", "4e", 0.3276, 0.5144, 0.7565], ["O", "4e", 0.3293, 0.5716, 0.0896], ["O", "4e", 0.4226, 0.2141, 0.8874], ["O", "4e", 0.4374, 0.1865, 0.607], ["O", "4e", 0.4423, 0.5591, 0.3893]], "relaxed_in": "r²SCAN", "starting_structure": "a calculated one from the Materials Project"}, "values": {"filled_shells": {"K 3p": {"electrons_per_atom": 6.0, "centre_eV": -11.15, "lower_mark_eV": -11.3, "upper_mark_eV": -10.9}, "Si 3p": {"electrons_per_atom": 0.9, "centre_eV": -4.58, "lower_mark_eV": -7.1, "upper_mark_eV": -1.7}, "O 2p": {"electrons_per_atom": 5.2, "centre_eV": -2.67, "lower_mark_eV": -6.3, "upper_mark_eV": -0.4}}, "shares_within_0.3_eV_of_the_valence_band_top_percent": {"O 2p": 96, "Si 3p": 2, "the rest": 2}, "shares_within_0.3_eV_of_the_conduction_band_bottom_percent": {"O 2p": 2, "Si 3p": 1, "the rest": 96}, "shares_of_the_highest_filled_state_percent": {"O 2p": 97, "Si 3p": 1, "the rest": 2}, "shares_of_the_lowest_empty_state_percent": {"Si 3p": 1, "O 2p": 1, "the rest": 98}}, "ground_state": {"method": "r²SCAN", "program": "our DFT code", "energy_above_hull_meV_per_atom": 0, "magnetic_order": "none"}, "notes_on_the_results": {"notes": ["The highest energy at which K 3p holds most of the states is −10.84 eV, and the next band begins 1.80 eV above that.", "The rest of the states lies in shells that aren't named, such as most elements' outer s, or in no orbital, as between the atoms. At the conduction-band bottom it is so large that the named shells are a poor description. Most metals' empty p shells aren't projected on, so their neighbours' counts and shares take in part of that weight."]}, "run_times": {"this_property": ["Our DFT code, r²SCAN single point with density of states (68 atoms, 36 k-points, 192-point k-mesh for the density of states): 3.5 min on 16 vCPUs (AMD EPYC)."]}}